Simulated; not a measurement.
{"formula": "GeSi7", "space_group": "P-43m", "property": "point defect", "of": {"defect": "Sn on Ge's site"}, "method": {"name": "r²SCAN supercell at one k-point, searched from several starting structures in PBEsol, corrected for its size, and set against HSE06's band edges", "program": "VASP 6.6.1, with our DFT code for the band edges and the permittivity, and pydefect 0.10.1 for the correction", "known_error": "This sort of defect wasn't checked systematically, but donors' levels deeper than 0.1 eV were 0.4 eV from measured ones on average, and anion vacancies' 0.6 eV; formation energies were 0.5 eV off for Schottky and Frenkel pairs, nearly all in halides, and a like calculation of neutral oxygen vacancies was 0.8 eV off."}, "notes": ["Charges from +2 to −2 were calculated, in a supercell of 48 atoms whose images lie 9.5 Å apart. There, at one mean-value k-point, away from Γ, VASP relaxed twelve defect structures with PBEsol, and then, with r²SCAN, the best at each charge that the defect held. A relaxation stops, often at its first step in the second functional, once it is predicted to gain under 4 meV more in the first or 8 meV in the second, and that gain is counted. One that runs out of steps may have up to 50 meV left. The size correction (after Kumagai and Oba) uses a static permittivity of 12.0.", "An electron that might trap itself beside it wasn't sought. Only the nearest neighbours are listed, so longer bonds may be left out."], "values": {"host_band_gap_eV": 0.97, "stable_charges": [0], "transition_levels": [], "formation_energy_with_fermi_level_at_valence_band_top_eV": {"0": 0.59}, "formation_energy_with_fermi_level_in_mid_gap_eV": 0.59, "growth_for_these_energies": {"favours_the_defect": "most", "chemical_potentials_from_elements_at_0_K_eV": {"Sn": 0.0, "Ge": 0.0}, "in_equilibrium_with": ["elemental Si", "elemental Sn"]}}, "structure": {"cell": {"a": 5.469}, "sites": [["Ge", "1a", 0, 0, 0], ["Si", "3c", 0, 0.5, 0.5], ["Si", "4e", 0.2525, 0.2525, 0.2525]], "relaxed_in": "r²SCAN", "starting_structure": "a calculated one from the Materials Project"}, "ground_state": {"method": "r²SCAN", "program": "our DFT code", "energy_above_hull_meV_per_atom": 4, "magnetic_order": "none"}, "notes_on_the_results": {"notes": ["Aligned by the mean electrostatic potential, HSE06's valence-band top lies 0.25 eV below r²SCAN's, and its conduction-band bottom 0.11 eV above r²SCAN's, whose gap is 0.61 eV with the supercell's settings. Unless it is said below, a deep level stays put while those edges move, so its depth changes by that edge's shift.", "The defect is neutral at every Fermi level, with no level in the gap.", "At a charge of 0, it has 4 Si at 2.54 Å, where Ge had 4 Si at 2.39 Å.", "These energies put the crystal 4 meV per atom above its competing phases of other formulas, which is within the functional's error, so it is taken as level with them, which narrows the chemical potentials' range or fixes them.", "The remaining notes are on the crystal's structure and ground state.", "At its size, the gap in r²SCAN is typically 20 to 40% too narrow, by our tests, and can be under half the real one."]}, "run_times": {"this_property": ["Our DFT code, r²SCAN single point (8 atoms, 54 k-points): 7 s on 4 vCPUs (Intel Xeon Platinum 8259CL).", "Our DFT code, HSE06 single point with band energies (8 atoms, 5×5×5 k-mesh, bands at 1 k-point): 12 s on 16 vCPUs (AMD EPYC).", "Our DFT code, r²SCAN single point with band energies (8 atoms, 108 k-points, bands at 4 k-points): 5 s on 4 vCPUs (AMD EPYC).", "Our DFT code, r²SCAN DFPT Γ-point phonons, permittivity and Born charges with their ground state (8 atoms, 256 k-points, further k-points of its own for the field's response): 77 s on 4 vCPUs (Intel Xeon 6975P-C).", "pydefect, finite-size charge corrections, 11 runs: 2 to 3 s each on 4 vCPUs (AMD EPYC), summing to 26 s.", "Its runs, timed or not, include those on the perfect crystal, and any on an element, but not those behind its hull of competing phases."]}}